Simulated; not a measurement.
{"material": "Zr₂Rh on AlN(000-1)", "family": "contacts to nitride semiconductors", "design": {"semiconductor": "AlN", "face": "(000-1)", "contact": "Zr2Rh"}, "name": "Zr₂Rh on AlN(000-1)", "semiconductor": "AlN", "semiconductor_face": "(000-1)", "contact": "Zr2Rh", "contact_structure": "relaxed from COD 1524522", "contact_space_group": "I4/mcm", "spin": "none, so any magnetic order is left out", "terminating_element": null, "segregated_element": null, "method": "Periodic cells of alternating semiconductor and contact, each with two interfaces and its own orientation of the contact, which takes the strain. The learned potential PET-MAD chose each cell's endings and arrangement. Our DFT code then relaxed all but the semiconductor's middle in r²SCAN (PAW, 480 eV). A barrier joins r²SCAN's Fermi level to the bulk's HSE06 band edges through the electrostatic potential in that middle, with spin–orbit coupling in the valence edge. It is the named face's, and the interface energy is the mean of that face's and the opposite one's. The interface energy is against the bulk semiconductor and the strained contact, whose strain energy is the learned potential's, at the chemical potentials given, which are in the middle of any range that is left free, and against the pure element for any added atoms. That with no reservoir has each cell at the potentials that favour it least, of those that the two crystals allow. A relaxation has settled once its forces are under 0.12 eV/Å and the next step promises under 0.03 eV, or once they are under 0.35 eV/Å and two steps have gained under 0.03 eV.", "check_against_measurements": {"summary": "This method failed its comparison with measurements on such contacts. Against published electron barriers of 13 contacts on GaN and AlN, it was 1.16 eV off (root mean square), though studies of n-type and p-type layers differ by more than that among themselves. Within one study, the difference between two contacts was 1.00 eV off, which is worse than the 0.42 eV of predicting none. AlGaN₂, BN, most compounds and interface energies are unchecked. That comparison came before the search was made to favour stoichiometric faces, and a rerun of most of its cases was still worse than predicting none. The calculated gaps of GaN and AlN are 3.15 and 5.61 eV, against a measured 3.43 (Liu et al., MRS Proceedings) and 6.02 (Physical Review B 82, 075208, 2010). So these values are this method's, and aren't known to be a real contact's.", "properties": {}}, "notes": ["on this polar face the barrier is rough, as the potential's slope in the semiconductor's middle is followed in a straight line to the face", "every interface is clean and at 0 K; the search lets the outer 3 to 4 Å of each crystal mix, which for a reactive metal can take up most or all of the contact, as that may be only 11 Å thick", "the search is short and can miss the lowest arrangement, and the barriers have no image lowering or band bending", "the k-mesh is shifted to leave out the zone's centre, so states at a band's very edge aren't sampled; a negative barrier means that the Fermi level lies in the band, and its size is rough", "VASP supplied the band edges' small steps from the k-mesh to the true extrema, and the spin–orbit shift", "in choosing the cells, any more or less N than a stoichiometric face has was priced at whichever end of the semiconductor's range of chemical potentials favours it least", "the search could add or remove outer atoms, so the element that meets the contact needn't be the one that usually ends this face"], "electron_barrier_eV": 1.7, "hole_barrier_eV": 3.91, "hse06_band_gap_eV": 5.61, "interface_energy_J_per_m2": 1.47, "interface_energy_with_no_reservoir_J_per_m2": 1.64, "values_are": "means over the cells", "cells_without_a_result": 0, "barrier_standard_error_eV": 0.37, "barrier_standard_error_is": "from these cells' scatter", "chemical_potentials_against_the_elements_eV": {"Al": -1.63, "N": -1.63, "Zr": -0.44, "Rh": -0.89}, "cells": [{"contact_face": "(110)", "contact_strains_percent": [1.5, -4.9], "area_angstrom2": 25.1, "formula": "Al27N27Rh5Zr10", "electron_barrier_eV": 1.67, "hole_barrier_eV": 3.94, "interface_energy_J_per_m2": 1.31, "rough_electron_barrier_at_the_opposite_face_eV": 2.76, "k_mesh": [6, 6, 1], "largest_force_eV_per_angstrom": 0.085, "relaxation_settled": true, "thickest_mixed_layer_angstrom": 0.0, "contact_atoms": 15, "contact_atoms_over_3.6_angstrom_from_the_semiconductors": 10, "structure_from_the_learned_potential": {"lattice_angstrom": [[4.659, 2.69, 0.0], [-4.659, 2.69, 0.0], [1.521, 0.885, 34.199]], "species": ["Zr", "Zr", "Zr", "Rh", "Al", "Al", "Al", "N", "N", "N", "Al", "Al", "Al", "N", "N", "N", "Al", "Al", "Al", "N", "N", "N", "Al", "Al", "Al", "N", "N", "N", "Al", "Al", "Al", "N", "N", "N", "Al", "Al", "Al", "N", "N", "N", "Al", "Al", "Al", "N", "N", "N", "Al", "Al", "Al", "N", "N", "N", "Al", "Al", "Al", "N", "N", "N", "Zr", "Zr", "Zr", "Rh", "Rh", "Zr", "Zr", "Zr", "Zr", "Rh", "Rh"], "cartesian_positions_angstrom": [[-1.54, 0.893, -14.538], [-3.1, 3.571, -12.87], [-0.012, 3.596, -12.871], [-1.553, 0.892, -12.158], [-0.046, 0.029, -10.272], [1.603, 2.718, -10.276], [-1.55, 2.633, -10.27], [0.002, 3.587, -9.734], [-3.104, 3.586, -9.734], [3.107, 3.586, -9.537], [0.001, 3.587, -7.771], [1.554, 0.897, -7.771], [-1.553, 0.896, -7.678], [1.536, 2.679, -7.179], [-1.552, 2.71, -7.18], [0.018, 5.37, -7.18], [-1.552, 2.7, -5.263], [0.009, -0.005, -5.263], [1.545, 2.684, -5.263], [1.553, 0.896, -4.683], [-1.553, 0.896, -4.703], [0.0, 3.586, -4.683], [1.553, 0.897, -2.781], [-1.553, 0.897, -2.781], [0.0, 3.586, -2.781], [-1.553, 2.69, -2.193], [0.0, 0.0, -2.193], [1.553, 2.69, -2.193], [-1.553, 2.69, -0.294], [0.0, 0.0, -0.294], [1.553, 2.69, -0.294], [1.553, 0.897, 0.294], [-1.553, 0.897, 0.294], [0.0, 3.586, 0.294], [1.553, 0.897, 2.193], [-1.553, 0.897, 2.193], [0.0, 3.586, 2.193], [-1.553, 2.69, 2.781], [0.0, 0.0, 2.781], [1.553, 2.69, 2.781], [-1.552, 2.69, 4.666], [0.001, 0.001, 4.666], [1.553, 2.69, 4.665], [1.554, 0.896, 5.289], [-1.554, 0.895, 5.289], [0.0, 3.587, 5.289], [-0.0, 3.59, 7.161], [-3.103, 3.584, 7.161], [3.102, 3.584, 7.162], [-0.0, 0.009, 7.796], [1.545, 2.684, 7.796], [-1.545, 2.685, 7.796], [1.509, 2.664, 9.66], [0.003, 0.05, 9.659], [-1.508, 2.668, 9.659], [3.068, 3.565, 10.341], [-0.001, 3.636, 10.343], [-3.064, 3.561, 10.344], [1.572, 4.454, 12.039], [3.094, 1.816, 12.042], [0.013, 1.79, 13.111], [-2.395, 3.142, 14.264], [-0.015, 4.398, 14.26], [2.334, 3.13, 14.936], [-0.789, 3.098, 16.559], [0.734, 0.462, 16.552], [2.306, 3.123, 18.031], [-0.02, 4.472, 18.976], [-2.345, 3.121, 18.972]]}, "structure_relaxed_in_r2scan": {"lattice_angstrom": [[4.659, 2.69, 0.0], [-4.659, 2.69, 0.0], [1.541, 0.888, 34.334]], "species": ["Zr", "Zr", "Zr", "Rh", "Al", "Al", "Al", "N", "N", "N", "Al", "Al", "Al", "N", "N", "N", "Al", "Al", "Al", "N", "N", "N", "Al", "Al", "Al", "N", "N", "N", "Al", "Al", "Al", "N", "N", "N", "Al", "Al", "Al", "N", "N", "N", "Al", "Al", "Al", "N", "N", "N", "Al", "Al", "Al", "N", "N", "N", "Al", "Al", "Al", "N", "N", "N", "Zr", "Zr", "Zr", "Rh", "Rh", "Zr", "Zr", "Zr", "Zr", "Rh", "Rh"], "cartesian_positions_angstrom": [[-1.55, 0.905, -14.57], [-3.115, 3.577, -12.942], [-0.004, 3.591, -12.937], [-1.565, 0.889, -12.181], [-0.032, 0.022, -10.301], [1.59, 2.711, -10.294], [-1.551, 2.653, -10.304], [0.001, 3.587, -9.718], [-3.105, 3.587, -9.717], [3.109, 3.59, -9.565], [0.0, 3.587, -7.793], [1.554, 0.896, -7.793], [-1.552, 0.898, -7.717], [1.54, 2.682, -7.171], [-1.552, 2.706, -7.17], [0.014, 5.372, -7.17], [-1.552, 2.698, -5.274], [0.007, -0.004, -5.274], [1.546, 2.685, -5.274], [1.553, 0.896, -4.672], [-1.553, 0.897, -4.687], [0.001, 3.587, -4.672], [1.553, 0.897, -2.781], [-1.553, 0.897, -2.781], [0.0, 3.586, -2.781], [-1.553, 2.69, -2.193], [0.0, 0.0, -2.193], [1.553, 2.69, -2.193], [-1.553, 2.69, -0.294], [0.0, 0.0, -0.294], [1.553, 2.69, -0.294], [1.553, 0.897, 0.294], [-1.553, 0.897, 0.294], [0.0, 3.586, 0.294], [1.553, 0.897, 2.193], [-1.553, 0.897, 2.193], [0.0, 3.586, 2.193], [-1.553, 2.69, 2.781], [0.0, 0.0, 2.781], [1.553, 2.69, 2.781], [-1.553, 2.688, 4.678], [-0.001, 0.0, 4.678], [1.551, 2.688, 4.677], [1.554, 0.895, 5.276], [-1.557, 0.894, 5.275], [-0.0, 3.588, 5.276], [-0.0, 3.59, 7.173], [-3.103, 3.584, 7.172], [3.097, 3.581, 7.173], [-0.002, 0.011, 7.762], [1.54, 2.682, 7.773], [-1.544, 2.682, 7.762], [1.497, 2.657, 9.672], [0.002, 0.049, 9.654], [-1.508, 2.667, 9.653], [3.053, 3.555, 10.29], [-0.01, 3.655, 10.293], [-3.052, 3.542, 10.294], [1.593, 4.446, 12.058], [3.092, 1.84, 12.058], [0.007, 1.806, 13.664], [-2.328, 3.18, 14.19], [0.033, 4.472, 14.191], [2.347, 3.152, 15.153], [-0.757, 3.124, 16.652], [0.759, 0.485, 16.656], [2.322, 3.135, 18.165], [-0.011, 4.486, 19.088], [-2.338, 3.135, 19.062]]}}, {"contact_face": "(112)", "contact_strains_percent": [1.5, -0.2], "area_angstrom2": 50.1, "formula": "Al54N54Rh12Zr18", "electron_barrier_eV": 2.2, "hole_barrier_eV": 3.41, "interface_energy_J_per_m2": 1.56, "rough_electron_barrier_at_the_opposite_face_eV": 2.73, "k_mesh": [6, 4, 1], "largest_force_eV_per_angstrom": 0.057, "relaxation_settled": true, "thickest_mixed_layer_angstrom": 0.0, "contact_atoms": 30, "contact_atoms_over_3.6_angstrom_from_the_semiconductors": 18, "structure_from_the_learned_potential": {"lattice_angstrom": [[4.659, 2.69, 0.0], [-4.659, 8.069, 0.0], [1.206, 0.699, 34.117]], "species": ["Zr", "Zr", "Rh", "Rh", "Zr", "Zr", "Zr", "Zr", "Rh", "Rh", "Rh", "Al", "Al", "Al", "Al", "Al", "Al", "N", "N", "N", "N", "N", "N", "Al", "Al", "Al", "Al", "Al", "Al", "N", "N", "N", "N", "N", "N", "Al", "Al", "Al", "Al", "Al", "Al", "N", "N", "N", "N", "N", "N", "Al", "Al", "Al", "Al", "Al", "Al", "N", "N", "N", "N", "N", "N", "Al", "Al", "Al", "Al", "Al", "Al", "N", "N", "N", "N", "N", "N", "Al", "Al", "Al", "Al", "Al", "Al", "N", "N", "N", "N", "N", "N", "Al", "Al", "Al", "Al", "Al", "Al", "N", "N", "N", "N", "N", "N", "Al", "Al", "Al", "Al", "Al", "Al", "N", "N", "N", "N", "N", "N", "Al", "Al", "Al", "Al", "Al", "Al", "N", "N", "N", "N", "N", "N", "Zr", "Zr", "Rh", "Rh", "Rh", "Zr", "Zr", "Zr", "Zr", "Rh", "Rh", "Zr", "Zr", "Rh", "Zr", "Rh", "Zr", "Zr", "Zr"], "cartesian_positions_angstrom": [[0.344, 0.207, -14.952], [-1.199, 2.867, -14.953], [0.658, 4.993, -14.902], [-1.553, 8.811, -14.903], [-1.645, 6.214, -13.554], [1.815, 2.834, -13.419], [-0.127, 8.96, -12.602], [1.49, 6.163, -12.595], [-0.777, 1.354, -12.572], [-2.942, 8.345, -12.455], [-0.446, 4.05, -12.459], [-3.064, 5.403, -10.371], [-1.456, 2.682, -10.278], [0.042, 0.086, -10.283], [-1.633, 8.026, -10.247], [-0.078, 5.328, -10.245], [1.571, 2.7, -10.207], [1.552, 6.245, -9.819], [-0.026, 8.979, -9.818], [3.124, 3.595, -9.643], [-1.572, 6.264, -9.621], [1.56, 0.931, -9.575], [0.035, 3.572, -9.572], [1.55, 6.272, -7.806], [-0.006, 8.966, -7.806], [-1.558, 6.273, -7.729], [3.11, 3.588, -7.717], [1.557, 0.904, -7.684], [0.009, 3.586, -7.682], [1.535, 8.059, -7.22], [-1.537, 8.071, -7.183], [0.01, 5.392, -7.183], [0.001, 10.742, -7.179], [3.091, 5.388, -7.18], [1.564, 2.695, -7.137], [1.546, 8.065, -5.281], [-1.543, 8.068, -5.264], [3.097, 5.384, -5.26], [0.005, 5.388, -5.264], [0.001, -0.011, -5.26], [1.558, 2.692, -5.238], [0.003, 8.961, -4.685], [1.555, 0.891, -4.691], [1.551, 6.281, -4.685], [-1.559, 6.272, -4.702], [3.113, 3.59, -4.684], [-0.004, 3.59, -4.691], [0.0, 8.966, -2.781], [1.553, 0.897, -2.781], [1.553, 6.276, -2.781], [-1.553, 6.276, -2.781], [3.106, 3.586, -2.781], [0.0, 3.586, -2.781], [1.553, 8.069, -2.193], [-1.553, 8.069, -2.193], [3.106, 5.38, -2.193], [0.0, 5.38, -2.193], [0.0, 0.0, -2.193], [1.553, 2.69, -2.193], [1.553, 8.069, -0.294], [-1.553, 8.069, -0.294], [3.106, 5.38, -0.294], [0.0, 5.38, -0.294], [0.0, 0.0, -0.294], [1.553, 2.69, -0.294], [0.0, 8.966, 0.294], [1.553, 0.897, 0.294], [1.553, 6.276, 0.294], [-1.553, 6.276, 0.294], [3.106, 3.586, 0.294], [0.0, 3.586, 0.294], [0.0, 8.966, 2.193], [1.553, 0.897, 2.193], [1.553, 6.276, 2.193], [-1.553, 6.276, 2.193], [3.106, 3.586, 2.193], [0.0, 3.586, 2.193], [1.553, 8.069, 2.781], [-1.553, 8.069, 2.781], [3.106, 5.38, 2.781], [0.0, 5.38, 2.781], [0.0, 0.0, 2.781], [1.553, 2.69, 2.781], [1.554, 8.07, 4.675], [-1.552, 8.068, 4.668], [3.107, 5.379, 4.674], [-0.001, 5.38, 4.668], [0.001, 0.0, 4.674], [1.555, 2.691, 4.673], [-0.004, 8.963, 5.278], [1.558, 0.895, 5.282], [1.549, 6.274, 5.278], [-1.55, 6.277, 5.293], [3.106, 3.585, 5.284], [0.001, 3.592, 5.281], [1.551, 6.269, 7.156], [-0.008, 8.968, 7.156], [-3.1, 8.962, 7.164], [-0.001, 3.595, 7.164], [3.106, 3.586, 7.17], [-1.549, 6.279, 7.179], [1.543, 8.063, 7.754], [-1.548, 2.701, 7.761], [-4.646, 8.068, 7.762], [1.537, 2.681, 7.782], [-1.546, 8.068, 7.824], [0.003, 5.386, 7.824], [1.518, 8.046, 9.602], [3.125, 5.335, 9.631], [4.632, 2.726, 9.633], [1.552, 2.689, 9.658], [-1.512, 8.069, 9.715], [0.02, 5.414, 9.714], [3.09, 3.575, 10.154], [0.06, 9.014, 10.299], [1.626, 6.3, 10.298], [-1.639, 6.226, 10.34], [-0.009, 3.591, 10.392], [-3.105, 8.957, 10.394], [-3.187, 7.146, 12.011], [-1.608, 4.416, 12.014], [1.052, 5.181, 12.174], [-1.194, 9.069, 12.177], [3.441, 3.775, 12.31], [0.914, 2.31, 12.583], [-0.125, 7.092, 13.517], [-0.582, 10.39, 14.441], [2.501, 5.047, 14.438], [-2.57, 8.418, 14.441], [-0.197, 4.315, 14.44], [-2.498, 5.721, 15.199], [0.877, 2.291, 16.001], [-1.501, 3.737, 16.855], [-1.077, 8.356, 16.813], [-3.721, 7.573, 16.857], [0.498, 5.645, 16.814], [3.143, 3.598, 17.553], [-2.686, 5.614, 18.546]]}, "structure_relaxed_in_r2scan": {"lattice_angstrom": [[4.659, 2.69, 0.0], [-4.659, 8.069, 0.0], [1.129, 0.652, 34.195]], "species": ["Zr", "Zr", "Rh", "Rh", "Zr", "Zr", "Zr", "Zr", "Rh", "Rh", "Rh", "Al", "Al", "Al", "Al", "Al", "Al", "N", "N", "N", "N", "N", "N", "Al", "Al", "Al", "Al", "Al", "Al", "N", "N", "N", "N", "N", "N", "Al", "Al", "Al", "Al", "Al", "Al", "N", "N", "N", "N", "N", "N", "Al", "Al", "Al", "Al", "Al", "Al", "N", "N", "N", "N", "N", "N", "Al", "Al", "Al", "Al", "Al", "Al", "N", "N", "N", "N", "N", "N", "Al", "Al", "Al", "Al", "Al", "Al", "N", "N", "N", "N", "N", "N", "Al", "Al", "Al", "Al", "Al", "Al", "N", "N", "N", "N", "N", "N", "Al", "Al", "Al", "Al", "Al", "Al", "N", "N", "N", "N", "N", "N", "Al", "Al", "Al", "Al", "Al", "Al", "N", "N", "N", "N", "N", "N", "Zr", "Zr", "Rh", "Rh", "Rh", "Zr", "Zr", "Zr", "Zr", "Rh", "Rh", "Zr", "Zr", "Rh", "Zr", "Rh", "Zr", "Zr", "Zr"], "cartesian_positions_angstrom": [[0.412, 0.238, -14.982], [-1.139, 2.921, -14.981], [0.772, 5.016, -14.929], [-1.48, 8.92, -14.927], [-1.587, 6.258, -13.579], [1.914, 2.899, -13.479], [-0.099, 8.968, -12.588], [1.503, 6.192, -12.591], [-0.668, 1.414, -12.62], [-2.898, 8.357, -12.506], [-0.426, 4.08, -12.507], [-3.071, 5.4, -10.372], [-1.452, 2.678, -10.302], [0.04, 0.094, -10.302], [-1.649, 8.019, -10.274], [-0.091, 5.323, -10.274], [1.587, 2.708, -10.259], [1.547, 6.242, -9.81], [-0.033, 8.978, -9.811], [3.126, 3.598, -9.632], [-1.576, 6.263, -9.613], [1.557, 0.942, -9.578], [0.042, 3.567, -9.579], [1.548, 6.265, -7.832], [-0.012, 8.968, -7.832], [-1.562, 6.272, -7.745], [3.11, 3.589, -7.744], [1.554, 0.909, -7.714], [0.012, 3.581, -7.715], [1.529, 8.056, -7.212], [-1.542, 8.072, -7.175], [0.007, 5.388, -7.175], [0.001, 10.742, -7.17], [3.092, 5.389, -7.171], [1.564, 2.696, -7.126], [1.541, 8.063, -5.294], [-1.546, 8.069, -5.275], [3.097, 5.384, -5.27], [0.003, 5.385, -5.275], [-0.0, -0.01, -5.27], [1.556, 2.692, -5.247], [0.001, 8.961, -4.676], [1.554, 0.891, -4.679], [1.549, 6.28, -4.677], [-1.561, 6.271, -4.692], [3.112, 3.59, -4.674], [-0.004, 3.59, -4.679], [0.0, 8.966, -2.781], [1.553, 0.897, -2.781], [1.553, 6.276, -2.781], [-1.553, 6.276, -2.781], [3.106, 3.586, -2.781], [0.0, 3.586, -2.781], [1.553, 8.069, -2.193], [-1.553, 8.069, -2.193], [3.106, 5.38, -2.193], [0.0, 5.38, -2.193], [0.0, 0.0, -2.193], [1.553, 2.69, -2.193], [1.553, 8.069, -0.294], [-1.553, 8.069, -0.294], [3.106, 5.38, -0.294], [0.0, 5.38, -0.294], [0.0, 0.0, -0.294], [1.553, 2.69, -0.294], [0.0, 8.966, 0.294], [1.553, 0.897, 0.294], [1.553, 6.276, 0.294], [-1.553, 6.276, 0.294], [3.106, 3.586, 0.294], [0.0, 3.586, 0.294], [0.0, 8.966, 2.193], [1.553, 0.897, 2.193], [1.553, 6.276, 2.193], [-1.553, 6.276, 2.193], [3.106, 3.586, 2.193], [0.0, 3.586, 2.193], [1.553, 8.069, 2.781], [-1.553, 8.069, 2.781], [3.106, 5.38, 2.781], [0.0, 5.38, 2.781], [0.0, 0.0, 2.781], [1.553, 2.69, 2.781], [1.551, 8.068, 4.68], [-1.554, 8.067, 4.675], [3.106, 5.378, 4.683], [-0.003, 5.379, 4.675], [-0.002, 0.0, 4.683], [1.553, 2.69, 4.682], [-0.005, 8.962, 5.268], [1.557, 0.893, 5.272], [1.548, 6.274, 5.268], [-1.554, 6.276, 5.279], [3.104, 3.585, 5.275], [-0.001, 3.592, 5.272], [1.55, 6.271, 7.162], [-0.006, 8.966, 7.162], [-3.102, 8.96, 7.171], [-0.003, 3.592, 7.171], [3.1, 3.583, 7.182], [-1.552, 6.276, 7.179], [1.545, 8.065, 7.744], [-1.554, 2.699, 7.739], [-4.651, 8.064, 7.739], [1.535, 2.679, 7.756], [-1.546, 8.063, 7.794], [-0.002, 5.389, 7.794], [1.518, 8.049, 9.619], [3.121, 5.342, 9.637], [4.634, 2.722, 9.637], [1.54, 2.682, 9.66], [-1.513, 8.073, 9.701], [0.023, 5.412, 9.701], [3.084, 3.573, 10.123], [0.049, 9.014, 10.271], [1.619, 6.294, 10.27], [-1.63, 6.232, 10.327], [-0.014, 3.596, 10.307], [-3.104, 8.949, 10.307], [-3.117, 7.214, 12.019], [-1.522, 4.451, 12.019], [1.077, 5.242, 12.181], [-1.133, 9.069, 12.181], [3.471, 3.796, 12.27], [0.937, 2.332, 12.7], [0.012, 7.178, 13.566], [-0.513, 10.45, 14.483], [2.584, 5.087, 14.483], [-2.515, 8.478, 14.49], [-0.125, 4.339, 14.489], [-2.374, 5.8, 15.237], [0.905, 2.315, 16.069], [-1.471, 3.751, 16.889], [-1.045, 8.408, 16.862], [-3.699, 7.606, 16.888], [0.549, 5.648, 16.863], [3.212, 3.644, 17.566], [-2.707, 5.609, 18.562]]}}, {"contact_face": "(101)", "contact_strains_percent": [5.2, -0.5], "area_angstrom2": 58.5, "formula": "Al63N63Rh14Zr24", "electron_barrier_eV": 2.27, "hole_barrier_eV": 3.34, "interface_energy_J_per_m2": 1.6, "rough_electron_barrier_at_the_opposite_face_eV": 2.73, "k_mesh": [6, 4, 1], "largest_force_eV_per_angstrom": 0.07, "relaxation_settled": true, "thickest_mixed_layer_angstrom": 0.0, "contact_atoms": 38, "contact_atoms_over_3.6_angstrom_from_the_semiconductors": 24, "structure_from_the_learned_potential": {"lattice_angstrom": [[4.659, 2.69, 0.0], [-7.765, 8.069, 0.0], [1.209, 0.228, 35.685]], "species": ["Zr", "Zr", "Rh", "Rh", "Zr", "Zr", "Zr", "Zr", "Rh", "Zr", "Rh", "Zr", "Rh", "Rh", "Al", "Al", "Al", "Al", "Al", "Al", "Al", "N", "N", "N", "N", "N", "N", "N", "Al", "Al", "Al", "Al", "Al", "Al", "Al", "N", "N", "N", "N", "N", "N", "N", "Al", "Al", "Al", "Al", "Al", "Al", "Al", "N", "N", "N", "N", "N", "N", "N", "Al", "Al", "Al", "Al", "Al", "Al", "Al", "N", "N", "N", "N", "N", "N", "N", "Al", "Al", "Al", "Al", "Al", "Al", "Al", "N", "N", "N", "N", "N", "N", "N", "Al", "Al", "Al", "Al", "Al", "Al", "Al", "N", "N", "N", "N", "N", "N", "N", "Al", "Al", "Al", "Al", "Al", "Al", "Al", "N", "N", "N", "N", "N", "N", "N", "Al", "Al", "Al", "Al", "Al", "Al", "Al", "N", "N", "N", "N", "N", "N", "N", "Al", "Al", "Al", "Al", "Al", "Al", "Al", "N", "N", "N", "N", "N", "N", "N", "Zr", "Zr", "Zr", "Rh", "Zr", "Rh", "Zr", "Zr", "Rh", "Rh", "Zr", "Zr", "Zr", "Zr", "Rh", "Rh", "Zr", "Zr", "Zr", "Zr", "Rh", "Rh", "Zr", "Zr"], "cartesian_positions_angstrom": [[0.521, 2.711, -15.449], [-1.086, 8.142, -15.339], [-0.931, 5.251, -15.063], [-7.226, 8.006, -15.019], [-4.475, 8.767, -14.953], [-2.934, 3.258, -14.781], [-3.044, 6.157, -13.419], [3.294, 3.552, -13.093], [1.21, 1.87, -12.911], [-6.015, 7.302, -12.765], [-0.77, 7.321, -12.765], [-0.304, 4.098, -12.748], [-3.691, 8.762, -12.501], [-2.994, 3.492, -12.262], [1.532, 2.635, -10.434], [-1.55, 8.045, -10.308], [-3.09, 10.728, -10.28], [-1.604, 2.695, -10.288], [-3.107, 5.335, -10.245], [0.027, 5.473, -10.165], [-4.596, 8.097, -10.172], [3.095, 3.564, -9.775], [-0.008, 3.607, -9.78], [-4.653, 6.271, -9.67], [-6.207, 8.955, -9.669], [-1.58, 6.281, -9.646], [-3.049, 8.968, -9.598], [-3.089, 3.598, -9.54], [3.101, 3.577, -7.802], [0.001, 3.584, -7.797], [1.549, 0.9, -7.757], [-4.663, 6.273, -7.738], [-1.567, 6.282, -7.72], [-3.087, 8.97, -7.701], [-3.098, 3.59, -7.666], [1.551, 2.699, -7.214], [-1.531, 2.672, -7.197], [-0.01, 5.365, -7.183], [-4.66, 8.072, -7.181], [-0.009, 0.013, -7.186], [-1.543, 8.067, -7.149], [-3.112, 5.39, -7.146], [-4.662, 8.072, -5.264], [-3.107, 5.386, -5.244], [-1.548, 8.07, -5.247], [-1.541, 2.68, -5.272], [-0.004, 5.368, -5.262], [-0.004, 0.007, -5.269], [1.554, 2.694, -5.284], [1.55, 0.902, -4.695], [-4.658, 6.282, -4.678], [-3.107, 8.969, -4.692], [-3.103, 3.579, -4.7], [-1.548, 6.275, -4.681], [3.101, 3.584, -4.69], [0.002, 3.579, -4.689], [1.553, 0.897, -2.781], [-4.659, 6.276, -2.781], [-3.106, 8.966, -2.781], [-3.106, 3.586, -2.781], [-1.553, 6.276, -2.781], [3.106, 3.586, -2.781], [0.0, 3.586, -2.781], [-4.659, 8.069, -2.193], [-3.106, 5.38, -2.193], [-1.553, 8.069, -2.193], [-1.553, 2.69, -2.193], [0.0, 5.38, -2.193], [0.0, 0.0, -2.193], [1.553, 2.69, -2.193], [-4.659, 8.069, -0.294], [-3.106, 5.38, -0.294], [-1.553, 8.069, -0.294], [-1.553, 2.69, -0.294], [0.0, 5.38, -0.294], [0.0, 0.0, -0.294], [1.553, 2.69, -0.294], [1.553, 0.897, 0.294], [-4.659, 6.276, 0.294], [-3.106, 8.966, 0.294], [-3.106, 3.586, 0.294], [-1.553, 6.276, 0.294], [3.106, 3.586, 0.294], [0.0, 3.586, 0.294], [1.553, 0.897, 2.193], [-4.659, 6.276, 2.193], [-3.106, 8.966, 2.193], [-3.106, 3.586, 2.193], [-1.553, 6.276, 2.193], [3.106, 3.586, 2.193], [0.0, 3.586, 2.193], [-4.659, 8.069, 2.781], [-3.106, 5.38, 2.781], [-1.553, 8.069, 2.781], [-1.553, 2.69, 2.781], [0.0, 5.38, 2.781], [0.0, 0.0, 2.781], [1.553, 2.69, 2.781], [-4.658, 8.065, 4.674], [-3.105, 5.383, 4.678], [-1.549, 8.069, 4.669], [-1.549, 2.69, 4.667], [0.0, 5.386, 4.665], [-0.002, -0.005, 4.668], [1.553, 2.691, 4.668], [1.549, 0.894, 5.272], [-4.663, 6.273, 5.301], [-3.102, 8.959, 5.285], [-3.103, 3.583, 5.277], [-1.549, 6.281, 5.294], [3.106, 3.586, 5.281], [0.001, 3.596, 5.276], [1.541, 0.89, 7.145], [-3.093, 3.585, 7.151], [0.005, 3.61, 7.149], [3.103, 3.583, 7.161], [-3.102, 8.949, 7.167], [-1.546, 6.29, 7.179], [-4.67, 6.27, 7.192], [-3.095, 5.368, 7.762], [-4.667, 8.08, 7.773], [-3.116, 10.74, 7.774], [1.536, 2.684, 7.758], [-1.528, 2.698, 7.771], [0.013, 5.403, 7.809], [-1.562, 8.064, 7.855], [-3.097, 5.331, 9.613], [4.604, 2.667, 9.638], [-4.715, 8.101, 9.637], [1.506, 2.627, 9.619], [-1.448, 2.703, 9.634], [0.04, 5.446, 9.69], [-1.531, 8.075, 9.777], [-4.604, 6.302, 10.232], [3.057, 3.587, 10.232], [-6.289, 8.918, 10.263], [-2.987, 3.559, 10.346], [0.049, 3.677, 10.351], [-1.607, 6.232, 10.389], [-3.132, 8.941, 10.424], [1.857, 4.138, 11.958], [-3.532, 6.972, 12.012], [-1.425, 4.595, 12.18], [2.012, 1.365, 12.34], [-2.885, 10.053, 12.495], [0.594, 6.614, 12.484], [0.148, 2.23, 14.013], [-1.273, 7.772, 14.128], [2.891, 3.058, 14.267], [-3.202, 5.767, 14.326], [-4.763, 8.269, 14.598], [1.444, 5.602, 14.675], [-2.802, 10.325, 16.052], [-1.252, 4.957, 16.12], [-1.125, 2.114, 16.386], [-2.637, 7.488, 16.431], [1.616, 2.849, 16.802], [-4.56, 5.548, 16.884], [-4.752, 8.529, 18.06], [1.488, 5.798, 18.116], [-0.413, 3.825, 18.488], [-1.934, 9.222, 18.473], [-0.298, 0.996, 18.812], [-1.887, 6.35, 18.875]]}, "structure_relaxed_in_r2scan": {"lattice_angstrom": [[4.659, 2.69, 0.0], [-7.765, 8.069, 0.0], [1.367, 0.289, 35.672]], "species": ["Zr", "Zr", "Rh", "Rh", "Zr", "Zr", "Zr", "Zr", "Rh", "Zr", "Rh", "Zr", "Rh", "Rh", "Al", "Al", "Al", "Al", "Al", "Al", "Al", "N", "N", "N", "N", "N", "N", "N", "Al", "Al", "Al", "Al", "Al", "Al", "Al", "N", "N", "N", "N", "N", "N", "N", "Al", "Al", "Al", "Al", "Al", "Al", "Al", "N", "N", "N", "N", "N", "N", "N", "Al", "Al", "Al", "Al", "Al", "Al", "Al", "N", "N", "N", "N", "N", "N", "N", "Al", "Al", "Al", "Al", "Al", "Al", "Al", "N", "N", "N", "N", "N", "N", "N", "Al", "Al", "Al", "Al", "Al", "Al", "Al", "N", "N", "N", "N", "N", "N", "N", "Al", "Al", "Al", "Al", "Al", "Al", "Al", "N", "N", "N", "N", "N", "N", "N", "Al", "Al", "Al", "Al", "Al", "Al", "Al", "N", "N", "N", "N", "N", "N", "N", "Al", "Al", "Al", "Al", "Al", "Al", "Al", "N", "N", "N", "N", "N", "N", "N", "Zr", "Zr", "Zr", "Rh", "Zr", "Rh", "Zr", "Zr", "Rh", "Rh", "Zr", "Zr", "Zr", "Zr", "Rh", "Rh", "Zr", "Zr", "Zr", "Zr", "Rh", "Rh", "Zr", "Zr"], "cartesian_positions_angstrom": [[0.428, 2.705, -15.53], [-1.172, 8.128, -15.375], [-0.977, 5.246, -15.077], [-7.262, 7.993, -15.019], [-4.553, 8.781, -14.98], [-3.003, 3.275, -14.791], [-3.096, 6.173, -13.443], [3.324, 3.582, -13.15], [1.207, 1.883, -12.965], [-6.077, 7.31, -12.76], [-0.811, 7.357, -12.793], [-0.301, 4.107, -12.794], [-3.768, 8.748, -12.545], [-2.999, 3.513, -12.301], [1.526, 2.634, -10.456], [-1.537, 8.051, -10.309], [-3.115, 10.731, -10.303], [-1.608, 2.698, -10.304], [-3.091, 5.349, -10.292], [0.022, 5.464, -10.212], [-4.595, 8.087, -10.201], [3.081, 3.569, -9.757], [-0.012, 3.6, -9.768], [-4.638, 6.271, -9.662], [-6.211, 8.944, -9.682], [-1.568, 6.283, -9.641], [-3.055, 8.969, -9.604], [-3.1, 3.605, -9.561], [3.098, 3.579, -7.819], [0.001, 3.585, -7.818], [1.549, 0.895, -7.781], [-4.654, 6.273, -7.755], [-1.561, 6.282, -7.743], [-3.088, 8.969, -7.725], [-3.1, 3.593, -7.7], [1.549, 2.695, -7.205], [-1.535, 2.677, -7.19], [-0.006, 5.366, -7.173], [-4.66, 8.072, -7.171], [-0.009, 0.012, -7.179], [-1.541, 8.069, -7.144], [-3.106, 5.389, -7.139], [-4.662, 8.072, -5.271], [-3.105, 5.384, -5.253], [-1.547, 8.071, -5.255], [-1.542, 2.682, -5.282], [-0.003, 5.369, -5.271], [-0.004, 0.008, -5.278], [1.553, 2.693, -5.292], [1.55, 0.902, -4.685], [-4.656, 6.282, -4.669], [-3.106, 8.97, -4.682], [-3.103, 3.58, -4.688], [-1.547, 6.276, -4.672], [3.102, 3.585, -4.682], [0.002, 3.581, -4.681], [1.553, 0.897, -2.781], [-4.659, 6.276, -2.781], [-3.106, 8.966, -2.781], [-3.106, 3.586, -2.781], [-1.553, 6.276, -2.781], [3.106, 3.586, -2.781], [0.0, 3.586, -2.781], [-4.659, 8.069, -2.193], [-3.106, 5.38, -2.193], [-1.553, 8.069, -2.193], [-1.553, 2.69, -2.193], [0.0, 5.38, -2.193], [0.0, 0.0, -2.193], [1.553, 2.69, -2.193], [-4.659, 8.069, -0.294], [-3.106, 5.38, -0.294], [-1.553, 8.069, -0.294], [-1.553, 2.69, -0.294], [0.0, 5.38, -0.294], [0.0, 0.0, -0.294], [1.553, 2.69, -0.294], [1.553, 0.897, 0.294], [-4.659, 6.276, 0.294], [-3.106, 8.966, 0.294], [-3.106, 3.586, 0.294], [-1.553, 6.276, 0.294], [3.106, 3.586, 0.294], [0.0, 3.586, 0.294], [1.553, 0.897, 2.193], [-4.659, 6.276, 2.193], [-3.106, 8.966, 2.193], [-3.106, 3.586, 2.193], [-1.553, 6.276, 2.193], [3.106, 3.586, 2.193], [0.0, 3.586, 2.193], [-4.659, 8.069, 2.781], [-3.106, 5.38, 2.781], [-1.553, 8.069, 2.781], [-1.553, 2.69, 2.781], [0.0, 5.38, 2.781], [0.0, 0.0, 2.781], [1.553, 2.69, 2.781], [-4.66, 8.064, 4.686], [-3.107, 5.383, 4.688], [-1.55, 8.07, 4.678], [-1.551, 2.688, 4.675], [-0.003, 5.386, 4.674], [-0.002, -0.005, 4.678], [1.552, 2.689, 4.679], [1.547, 0.894, 5.266], [-4.664, 6.272, 5.29], [-3.102, 8.96, 5.27], [-3.104, 3.582, 5.264], [-1.552, 6.282, 5.28], [3.105, 3.586, 5.27], [-0.002, 3.596, 5.261], [1.538, 0.888, 7.162], [-3.093, 3.58, 7.155], [0.0, 3.61, 7.151], [3.101, 3.58, 7.169], [-3.099, 8.951, 7.168], [-1.55, 6.292, 7.184], [-4.67, 6.269, 7.204], [-3.095, 5.364, 7.737], [-4.66, 8.081, 7.742], [-3.122, 10.737, 7.754], [1.531, 2.69, 7.728], [-1.531, 2.695, 7.749], [0.009, 5.402, 7.774], [-1.564, 8.065, 7.831], [-3.086, 5.326, 9.612], [4.61, 2.665, 9.652], [-4.703, 8.099, 9.628], [1.505, 2.639, 9.612], [-1.46, 2.693, 9.637], [0.031, 5.434, 9.679], [-1.534, 8.069, 9.791], [-4.602, 6.299, 10.182], [3.057, 3.576, 10.198], [-6.272, 8.933, 10.171], [-3.011, 3.551, 10.289], [0.038, 3.669, 10.312], [-1.594, 6.227, 10.337], [-3.134, 8.942, 10.406], [1.86, 4.136, 11.962], [-3.557, 6.914, 12.009], [-1.418, 4.539, 12.196], [1.933, 1.268, 12.284], [-2.899, 9.942, 12.551], [0.645, 6.704, 12.436], [0.097, 2.25, 13.925], [-1.296, 7.707, 14.079], [2.886, 2.988, 14.24], [-3.253, 5.746, 14.399], [-4.731, 8.206, 14.624], [1.453, 5.59, 14.635], [-2.776, 10.312, 16.025], [-1.242, 4.915, 16.119], [-1.093, 2.13, 16.358], [-2.597, 7.527, 16.454], [1.642, 2.853, 16.717], [-4.552, 5.527, 16.86], [-4.715, 8.555, 18.017], [1.537, 5.839, 18.106], [-0.317, 3.829, 18.466], [-1.89, 9.252, 18.464], [-0.213, 1.04, 18.752], [-1.826, 6.387, 18.854]]}}, {"contact_face": "(100)", "contact_strains_percent": [-4.3, -4.9], "area_angstrom2": 33.4, "formula": "Al36N36Rh8Zr16", "electron_barrier_eV": 0.67, "hole_barrier_eV": 4.94, "interface_energy_J_per_m2": 1.4, "rough_electron_barrier_at_the_opposite_face_eV": 2.92, "k_mesh": [6, 4, 1], "largest_force_eV_per_angstrom": 0.076, "relaxation_settled": true, "thickest_mixed_layer_angstrom": 0.0, "contact_atoms": 24, "contact_atoms_over_3.6_angstrom_from_the_semiconductors": 16, "structure_from_the_learned_potential": {"lattice_angstrom": [[4.659, 2.69, 0.0], [-3.106, 5.38, 0.0], [2.15, -0.545, 36.456]], "species": ["Zr", "Zr", "Zr", "Zr", "Rh", "Rh", "Al", "Al", "Al", "Al", "N", "N", "N", "N", "Al", "Al", "Al", "Al", "N", "N", "N", "N", "Al", "Al", "Al", "Al", "N", "N", "N", "N", "Al", "Al", "Al", "Al", "N", "N", "N", "N", "Al", "Al", "Al", "Al", "N", "N", "N", "N", "Al", "Al", "Al", "Al", "N", "N", "N", "N", "Al", "Al", "Al", "Al", "N", "N", "N", "N", "Al", "Al", "Al", "Al", "N", "N", "N", "N", "Al", "Al", "Al", "Al", "N", "N", "N", "N", "Zr", "Zr", "Zr", "Zr", "Rh", "Rh", "Zr", "Zr", "Zr", "Zr", "Rh", "Rh", "Zr", "Zr", "Zr", "Zr", "Rh", "Rh"], "cartesian_positions_angstrom": [[0.246, 3.454, -14.6], [1.575, 6.532, -14.597], [3.091, 3.809, -12.918], [-1.356, 6.137, -12.914], [1.486, 6.266, -12.197], [-0.039, 3.537, -12.201], [1.547, 8.02, -10.321], [1.509, 2.708, -10.326], [-1.546, 2.741, -10.245], [0.05, 5.359, -10.242], [-1.551, 6.27, -9.768], [3.102, 3.59, -9.767], [1.56, 6.276, -9.579], [0.004, 3.59, -9.581], [3.105, 3.586, -7.787], [1.552, 0.897, -7.787], [1.552, 6.277, -7.698], [0.0, 3.584, -7.699], [0.001, 0.018, -7.194], [1.57, 2.681, -7.193], [-0.017, 5.386, -7.166], [3.104, 5.361, -7.165], [3.106, 5.37, -5.256], [-0.007, 5.383, -5.257], [0.001, 0.009, -5.27], [1.562, 2.685, -5.27], [1.553, 6.28, -4.694], [1.549, 0.898, -4.682], [3.106, 3.581, -4.682], [0.004, 3.583, -4.693], [1.553, 6.276, -2.781], [1.553, 0.897, -2.781], [3.106, 3.586, -2.781], [0.0, 3.586, -2.781], [3.106, 5.38, -2.193], [0.0, 5.38, -2.193], [0.0, 0.0, -2.193], [1.553, 2.69, -2.193], [3.106, 5.38, -0.294], [0.0, 5.38, -0.294], [0.0, 0.0, -0.294], [1.553, 2.69, -0.294], [1.553, 6.276, 0.294], [1.553, 0.897, 0.294], [3.106, 3.586, 0.294], [0.0, 3.586, 0.294], [1.553, 6.276, 2.193], [1.553, 0.897, 2.193], [3.106, 3.586, 2.193], [0.0, 3.586, 2.193], [3.106, 5.38, 2.781], [0.0, 5.38, 2.781], [0.0, 0.0, 2.781], [1.553, 2.69, 2.781], [3.107, 5.381, 4.662], [-0.0, 5.38, 4.663], [0.0, -0.001, 4.663], [1.555, 2.69, 4.662], [1.553, 6.275, 5.294], [1.552, 0.897, 5.293], [3.106, 3.587, 5.292], [0.001, 3.585, 5.292], [3.102, 3.587, 7.158], [-0.002, 3.584, 7.158], [1.554, 0.899, 7.16], [1.555, 6.277, 7.16], [-0.001, 0.003, 7.8], [0.002, 5.378, 7.8], [3.106, 5.376, 7.807], [1.55, 2.692, 7.807], [0.002, 0.029, 9.649], [0.025, 5.37, 9.648], [3.105, 5.352, 9.668], [1.527, 2.704, 9.668], [-1.541, 6.28, 10.34], [1.562, 6.286, 10.34], [-0.011, 3.58, 10.358], [3.092, 3.58, 10.359], [-1.528, 4.448, 11.996], [3.089, 1.827, 11.997], [1.511, 4.541, 12.298], [0.026, 1.721, 12.3], [-0.914, 5.844, 14.198], [1.5, 7.043, 14.198], [2.353, 2.976, 14.943], [-0.905, 3.237, 14.951], [0.608, 0.583, 16.4], [0.816, 5.603, 16.404], [3.052, 4.446, 17.261], [0.728, 3.095, 17.259], [-1.47, 4.197, 18.608], [2.907, 1.99, 18.611], [1.339, 4.708, 19.693], [0.098, 1.479, 19.696], [-0.859, 5.788, 21.123], [1.484, 7.108, 21.122]]}, "structure_relaxed_in_r2scan": {"lattice_angstrom": [[4.659, 2.69, 0.0], [-3.106, 5.38, 0.0], [2.223, -0.515, 36.512]], "species": ["Zr", "Zr", "Zr", "Zr", "Rh", "Rh", "Al", "Al", "Al", "Al", "N", "N", "N", "N", "Al", "Al", "Al", "Al", "N", "N", "N", "N", "Al", "Al", "Al", "Al", "N", "N", "N", "N", "Al", "Al", "Al", "Al", "N", "N", "N", "N", "Al", "Al", "Al", "Al", "N", "N", "N", "N", "Al", "Al", "Al", "Al", "N", "N", "N", "N", "Al", "Al", "Al", "Al", "N", "N", "N", "N", "Al", "Al", "Al", "Al", "N", "N", "N", "N", "Al", "Al", "Al", "Al", "N", "N", "N", "N", "Zr", "Zr", "Zr", "Zr", "Rh", "Rh", "Zr", "Zr", "Zr", "Zr", "Rh", "Rh", "Zr", "Zr", "Zr", "Zr", "Rh", "Rh"], "cartesian_positions_angstrom": [[0.147, 3.386, -14.658], [1.453, 6.503, -14.658], [3.021, 3.804, -12.975], [-1.407, 6.094, -12.976], [1.517, 6.307, -12.258], [0.009, 3.54, -12.258], [1.536, 8.026, -10.335], [1.507, 2.697, -10.335], [-1.547, 2.746, -10.286], [0.052, 5.357, -10.286], [-1.55, 6.262, -9.75], [3.095, 3.596, -9.75], [1.556, 6.278, -9.584], [0.003, 3.589, -9.583], [3.104, 3.591, -7.814], [1.556, 0.893, -7.814], [1.552, 6.277, -7.73], [0.001, 3.585, -7.729], [0.0, 0.018, -7.183], [1.569, 2.681, -7.183], [-0.012, 5.386, -7.154], [3.105, 5.366, -7.154], [3.106, 5.372, -5.269], [-0.007, 5.383, -5.269], [-0.0, 0.009, -5.284], [1.561, 2.685, -5.284], [1.552, 6.28, -4.677], [1.549, 0.898, -4.669], [3.105, 3.582, -4.669], [0.004, 3.584, -4.677], [1.553, 6.276, -2.781], [1.553, 0.897, -2.781], [3.106, 3.586, -2.781], [0.0, 3.586, -2.781], [3.106, 5.38, -2.193], [0.0, 5.38, -2.193], [0.0, 0.0, -2.193], [1.553, 2.69, -2.193], [3.106, 5.38, -0.294], [0.0, 5.38, -0.294], [0.0, 0.0, -0.294], [1.553, 2.69, -0.294], [1.553, 6.276, 0.294], [1.553, 0.897, 0.294], [3.106, 3.586, 0.294], [0.0, 3.586, 0.294], [1.553, 6.276, 2.193], [1.553, 0.897, 2.193], [3.106, 3.586, 2.193], [0.0, 3.586, 2.193], [3.106, 5.38, 2.781], [0.0, 5.38, 2.781], [0.0, 0.0, 2.781], [1.553, 2.69, 2.781], [3.103, 5.378, 4.673], [-0.003, 5.378, 4.675], [-0.003, -0.002, 4.675], [1.55, 2.687, 4.673], [1.55, 6.273, 5.28], [1.549, 0.894, 5.28], [3.101, 3.584, 5.277], [-0.004, 3.584, 5.277], [3.098, 3.583, 7.169], [-0.007, 3.581, 7.169], [1.549, 0.896, 7.174], [1.55, 6.273, 7.174], [-0.007, -0.0, 7.768], [-0.004, 5.373, 7.768], [3.102, 5.373, 7.774], [1.546, 2.69, 7.774], [-0.009, 0.013, 9.653], [0.007, 5.364, 9.653], [3.099, 5.357, 9.665], [1.53, 2.694, 9.665], [-1.554, 6.275, 10.278], [1.552, 6.275, 10.278], [-0.012, 3.576, 10.303], [3.091, 3.58, 10.303], [-1.574, 4.457, 12.0], [3.073, 1.787, 12.0], [1.512, 4.498, 12.187], [-0.006, 1.749, 12.187], [-0.896, 5.908, 14.22], [1.564, 7.026, 14.221], [2.465, 3.05, 14.958], [-0.783, 3.296, 14.959], [0.705, 0.642, 16.448], [0.912, 5.663, 16.446], [3.14, 4.494, 17.281], [0.807, 3.156, 17.28], [-1.448, 4.275, 18.648], [2.982, 1.982, 18.647], [1.409, 4.708, 19.672], [0.128, 1.549, 19.672], [-0.765, 5.78, 21.095], [1.522, 7.2, 21.094]]}}], "notes_on_the_results": {"notes": ["the search could add or remove atoms at the chemical potentials given, as if from a reservoir, and the interface energy includes what that gained; had the two crystals been their only source, with pure elements left over, the same cells would give 1.64 J/m², or less if those elements reacted in turn"]}, "run_times": ["structure search with the learned potential PET-MAD, 4 runs (69 to 164 atoms): 342 to 686 s each on 16 vCPUs (AMD EPYC, Intel Xeon).", "r²SCAN relaxation in our DFT code, 4 runs (69 to 164 atoms): 76 to 237 s each on 16 vCPUs (AMD EPYC).", "r²SCAN single point in our DFT code (69 atoms): 137 s on 16 vCPUs (AMD EPYC).", "r²SCAN single point in our DFT code, 3 runs (96 to 164 atoms): 68 to 169 s each on 16 vCPUs (AMD EPYC)."]}